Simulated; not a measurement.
{"formula": "BiCo2O6", "space_group": "P-31m", "property": "magnetic ground state among collinear orders", "method": {"name": "r²SCAN+U (U = 2.3 eV on Co)", "program": "dft", "known_error": "On oxides and halides with a U in our tests, it told rightly whether a magnet has a net moment or is an antiferromagnet in 158 of 184, missed measured ordered moments by 0.3 μB on average, and gave an order to 10 of 11 that really have none. Its competing phases and elements may have used any of our builds. Put on one zero, their energies agreed within 0.13 meV per atom in nine of ten, but about one magnetic run in fifty ended in another state."}, "notes": ["The moments are spins alone, and a site's is that within a sphere whose radius is about 0.4 of its atom's shortest bond.", "The values with spin–orbit coupling rest on a further run, with no atom moved and the spins started along c. All the others leave it out."], "caution": "Some of these results are doubtful; see the notes after them.", "values": {"magnetic_order": "ferromagnetic", "kind_of_order_is_decided_in_this_method": true, "net_moment_μB_per_formula_unit": 1.0, "magnetisation_T": 0.13, "site_moments_μB": {"Co": 0.18, "O": 0.1}, "spin_polarisation_at_fermi_level_percent": -100, "whole_band_gap_of_the_insulating_spin_eV": 0.37, "with_spin_orbit": {"sizes_of_spin_moments_μB": {"Co": 0.19}, "net_spin_moment_μB_per_formula_unit": 1.0}, "without_it_on_the_same_k_points": {"sizes_of_spin_moments_μB": {"Co": 0.19}, "net_spin_moment_μB_per_formula_unit": 1.0}, "list_of_orders": [{"order": "parallel spins", "energy_meV_per_magnetic_atom": 0}, {"order": "spins opposed in 1/3 of the Co–Co pairs at 2.82 Å and 2/3 at 5.63 Å", "energy_meV_per_magnetic_atom": 17.6}, {"order": "spins opposed in 1/3 of the Co–Co pairs at 2.82 Å and all at 5.63 Å", "energy_meV_per_magnetic_atom": 19.1}, {"order": "spins opposed in 2/3 of the Co–Co pairs at 2.82 Å and none at 5.63 Å", "energy_meV_per_magnetic_atom": 29}]}, "structure": {"cell": {"a": 4.877, "c": 4.458}, "sites": [["Bi", "1a", 0, 0, 0], ["Co", "2d", "1/3", "2/3", 0.5], ["O", "6k", 0.3667, 0, 0.2695]], "relaxed_in": "r²SCAN+U (U = 2.3 eV on Co)", "starting_structure": "a calculated one from the Alexandria database"}, "ground_state": {"method": "r²SCAN+U", "program": "dft", "energy_above_hull_meV_per_atom": 99}, "notes_on_the_results": {"notes": ["By their coarse meshes of k-points, the list's energies can be several meV off.", "The polarisation is averaged over about 0.1 eV, and is negative since it favours the minority spin.", "This is the lowest state found from 17 collinear starts. The list's distances and energies, per Co, are from rougher runs with fewer k-points, on the structure relaxed from parallel spins. With the two compared states relaxed and with the full k-points, the best other state of short period (spins opposed in 1/3 of the pairs at 2.82 Å and all at 5.63 Å) lies 16.7 meV per Co higher. An order that turns over less often, as with two layers up and two down, or unevenly, as with one spin in four, lies closer to parallel spins, at +13.3 meV per Co with the full k-points, but isn't counted as the best other state. The list leaves out the state without moments, which lies at +45.", "The Co ions lie on a symmetry axis and, by a rough count from the net moment, may have their d level partly filled. Uniform strains that split it led to no clearly lower state, but no run started from a Jahn–Teller distortion that alternates from ion to ion. So r²SCAN+U could have missed a gap that needs such a distortion, or an order of the orbitals or charges.", "A run that starts from free atoms' orbitals, with high parallel spins, ends instead in another metallic state with moments of 1.0 μB. That lies 12 meV per atom above the lowest state that a search of the orbitals finds, with both on a starting guess that a learned potential had relaxed and DFT hadn't.", "It is a half-metal, with its gap in the majority spin.", "The crystal comes out as a metal with its U, which suits insulators: a U favours moments, and an order of charges or orbitals that would open a gap can be missed."]}}